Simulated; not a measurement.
{"formula": "Li(XeF2)3(AsF6)", "space_group": "P2_1", "property": "band gap", "method": {"name": "HSE06, without phonons or spin–orbit coupling, but for the values that name the coupling", "program": "dft", "known_error": "In our tests on ten ionic halides to which it gave 4 to 6 eV, HSE06 was 1.1 to 2.6 eV narrower than the measured band gap."}, "notes": ["The change that spin–orbit coupling makes to the gap is from HSE06 made self-consistent with it.", "Coordinates of k are in the reciprocal axes of the conventional cell."], "structure": {"cell": {"a": 6.75, "b": 12.984, "c": 6.723, "beta": 94.02}, "sites": [["Li", "2a", 0.1826, 0.0042, 0.2771], ["As", "2a", 0.299, 0.7413, 0.1916], ["Xe", "2a", 0.189, 0.0116, 0.777], ["Xe", "2a", 0.2229, 0.2713, 0.3067], ["Xe", "2a", 0.315, 0.5114, 0.7247], ["F", "2a", 0.0419, 0.7426, 0.1896], ["F", "2a", 0.0717, 0.4733, 0.8653], ["F", "2a", 0.0767, 0.1377, 0.3633], ["F", "2a", 0.0932, 0.9437, 0.5174], ["F", "2a", 0.2825, 0.7427, 0.9323], ["F", "2a", 0.2777, 0.0755, 0.0407], ["F", "2a", 0.2984, 0.8781, 0.1855], ["F", "2a", 0.302, 0.6079, 0.1932], ["F", "2a", 0.3163, 0.7455, 0.4499], ["F", "2a", 0.3617, 0.4027, 0.2582], ["F", "2a", 0.4384, 0.047, 0.414], ["F", "2a", 0.4433, 0.2454, 0.8068]], "relaxed_in": "r²SCAN+rVV10", "starting_structure": "a measured one from the Crystallography Open Database"}, "values": {"band_gap_eV": 4.96, "gap_type": "direct", "valence_top_at": "zone-boundary point k = (0.5, 0, −0.5)", "conduction_bottom_at": "zone-boundary point k = (0.5, 0, −0.5)", "least_direct_gap_eV": 4.96, "band_gap_with_spin_orbit_eV": 4.7, "least_direct_gap_with_spin_orbit_eV": 4.7}, "ground_state": {"method": "r²SCAN+rVV10", "program": "dft", "energy_above_hull_meV_per_atom": 12, "band_gap_eV": 3.68, "band_gap_with_spin_orbit_eV": 3.47, "magnetic_order": "none"}, "notes_on_the_results": {"notes": ["The remaining notes are on the crystal's structure and ground state.", "Its volume ends 6% smaller than in the measured structure from which it began. The calculation leaves out thermal and zero-point expansion."]}, "run_times": {"this_property": ["HSE06 single point with band energies, 2 runs (34 atoms, 8 k-points): 48 s (bands at 4 k-points) and 52 s (bands at 1 k-point) on 16 vCPUs (AMD EPYC).", "HSE06+SOC single point with band energies (34 atoms, 8 k-points, bands at 1 k-point): 4.8 min on 32 vCPUs (AMD EPYC).", "Together these used 3.0 vCPU-hours."]}}